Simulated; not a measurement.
{"formula": "K3SmGa3B12S12I", "space_group": "P6_322", "property": "an insulator's band gap by Slater's half-occupation idea, a semilocal stand-in for GW", "method": {"name": "the DFT-1/2 method, starting from the crystal as relaxed in r²SCAN", "program": "VASP 6.6.1; Quantum ESPRESSO 7.5 for the free atoms' tabulated potentials", "run_in": "PBEsol-1/2", "in_general": "Ferreira, Marques and Teles's method (2008) adds to PBEsol the change in an atom's potential on losing half an electron, cut off to give the widest gap. It is self-consistent, without spin–orbit coupling. Against Tran and Blaha's measured gaps (2017), ours average 0.3 eV too wide for 32 semiconductors (at worst 1.0), and too narrow for five wide-gap oxides (0.5), seven wide-gap halides (1.0), and copper(I) oxide and halides (0.9). Quantum ESPRESSO's atomic code gives that change in the potential, and VASP the levels. Our own scripts trim the change, add it to the PAW data, choose the shells and radii, and find the band edges.", "caveats": ["Its base functional and its rule for d shells were kept here partly because the alternatives overshot measured gaps further, and this crystal may have been among those compared.", "Our PAW files hold the 4f electrons of Sm in the core, as those of a trivalent ion, so its 4f moments and levels are left out unless a method treats that shell by name."]}, "values": {"band_gap_in_PBEsol-1/2_in_eV": 3.03, "excess_of_the_least_direct_gap_over_the_band_gap_in_PBEsol-1/2_in_eV": 0}, "structure": {"cell": {"a": 12.94, "c": 9.311}, "sites": [["K", "6g", 0.782, 0, 0], ["Sm", "2c", "1/3", "2/3", 0.25], ["Ga", "6g", 0.4601, 0, 0], ["B", "12i", 0.2047, 0.5365, 0.7842], ["B", "12i", 0.2527, 0.5889, 0.6064], ["S", "12i", 0.0671, 0.3936, 0.8212], ["S", "12i", 0.1589, 0.5072, 0.447], ["I", "2b", 0, 0, 0.25]], "relaxed_in": "r²SCAN", "starting_structure": "a measured one from the Crystallography Open Database"}, "notes_on_the_results": {"notes": ["Band gap in PBEsol-1/2, by VASP, on the structure that r²SCAN gave: 3.03 eV, direct, at Γ.", "In plain PBEsol, the valence top's projection on the atoms' orbitals is 60% S p and 35% B p. I 5p held at least a quarter of the top at a later stage, once another shell had been corrected. Half an electron was taken from I 5p. A quarter of an electron was taken from each of S 3p and B 2p, since their atoms are bonded to corrected atoms and share the hole with them.", "The radii were scanned on a coarser k-mesh, where plain PBEsol gives a gap of 2.39 eV. Each shell was scanned with the other kept shells corrected. With S 3p's potential cut off at 1.68, 1.97 and 2.30 Å, the gap is 2.99, 3.03 and 2.96 eV, against 2.45 without it, so 1.92 Å was taken, at the peak of a curve through those. With B 2p's potential cut off at 1.35, 1.58 and 1.85 Å, the gap is 2.99, 3.03 and 2.97 eV, against 2.76 without it, so 1.56 Å was taken, at the peak of a curve through those. With I 5p's potential cut off at 1.73, 2.02 and 2.37 Å, the gap is 3.03, 3.03 and 3.03 eV, against 2.47 without it, so 2.02 Å was taken.", "With the correction, the projection is 74% S p and 23% B p at the valence top, and 59% Sm d and 13% B p at the conduction bottom.", "Band gap in r²SCAN itself, by our DFT code in the ground state: 2.78 eV, direct, at Γ."]}, "run_times": {"this_calculation": ["VASP, PBEsol-1/2 ground state and band-edge search, with the coarser runs that choose the correction (64 atoms, 12 k-points): 2.5 h on 16 vCPUs (AMD EPYC)."]}}